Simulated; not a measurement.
{"formula": "Li3NiCoMnO6", "space_group": "C2", "property": "relaxed structure and ground state", "method": {"name": "RPBE", "program": "dft", "in_general": "The crystal is relaxed with density functional theory in a plane-wave PAW code, using RPBE, a GGA functional, with spin. DFT starts from a learned potential's guess (PET-MAD or PET-OMat) where that lies near the starting structure, and from the starting structure too where the guess goes far. A few collinear magnetic orders are tried wherever a moment survives, and the relaxation keeps the starting symmetry unless such an order lowers it. All this is at 0 K, for perfectly ordered crystals, without zero-point energy, spin–orbit coupling, a Hubbard U or long-range dispersion forces.", "caveats": ["The real crystal has Ni, Co and Mn mixed on one site. This is an ordered model of it."]}, "caution": "Some of these results are doubtful; see the notes after them.", "structure": {"cell": {"a": 5.059, "b": 8.718, "c": 5.123, "beta": 109.36}, "sites": [["Li", "2a", 0, 0, 0], ["Li", "2a", 0, 0.3326, 0], ["Li", "2a", 0, 0.6726, 0], ["Ni", "2b", 0, 0.1677, 0.5], ["Co", "2b", 0, 0.8337, 0.5], ["Mn", "2b", 0, 0.5, 0.5], ["O", "4c", 0.2221, 0.6655, 0.7238], ["O", "4c", 0.2486, 0.4917, 0.2811], ["O", "4c", 0.2502, 0.344, 0.7224]], "relaxed_in": "RPBE", "starting_structure": "a calculated one from the Materials Project", "before_relaxation": {"space_group": "C2", "cell": {"a": 5.041, "b": 8.854, "c": 5.12, "beta": 108.85}, "sites": [["Li", "2a", 0, 0, 0], ["Li", "2a", 0, 0.3322, 0], ["Li", "2a", 0, 0.6652, 0], ["Ni", "2b", 0, 0.1656, 0.5], ["Co", "2b", 0, 0.8304, 0.5], ["Mn", "2b", 0, 0.4996, 0.5], ["O", "4c", 0.2273, 0.658, 0.7309], ["O", "4c", 0.2406, 0.496, 0.2742], ["O", "4c", 0.2451, 0.3435, 0.7255]]}}, "values": {"volume_Å3_per_atom": 8.88, "density_g_per_cm3": 4.51, "formation_energy_eV_per_atom": -1.454, "band_gap_eV": 1.0, "least_direct_gap_eV": 1.0, "magnetic_order": "antiferromagnetic", "net_spin_moment_μB_per_formula_unit": 0.0, "largest_atomic_spin_moment_μB": 2.5}, "notes_on_the_results": {"notes": ["Relaxed Li₃NiCoMnO₆: space group C2, 12 atoms in the primitive cell, 8.88 Å³ per atom, 4.51 g/cm³", "Neighbours: Li1, Li2 and Li3 have 6 O at 2.07 to 2.22 Å [LiO₆ octahedron, angles 82 to 98°]. Ni has 6 O (2 at 2.07, 2 at 2.08 and 2 at 2.09 Å) [NiO₆ octahedron, angles 83 to 96°]. Co has 6 O (4 at 1.96 and 2 at 1.97 Å) [CoO₆ octahedron, angles 83 to 93°]. Mn has 6 O (2 at 1.94 and 4 at 1.95 Å) [MnO₆ octahedron, angles 84 to 93°]. O1, O2 and O3 have 1 Mn at 1.94 to 1.95 Å, 1 Co at 1.96 to 1.97 Å, 3 Li at 2.07 to 2.22 Å and 1 Ni at 2.07 to 2.09 Å. The shortest Li–Li distance is 2.85 Å, Ni–Mn 2.90 Å, Co–Mn 2.91 Å, Ni–Co 2.91 Å, Li–Co 2.92 Å, Li–Ni 2.94 Å and Li–Mn 2.94 Å.", "Formation energy: −1.454 eV per atom, from bcc Li (space group Im-3m), ferromagnetic fcc Ni (space group Fm-3m), ferromagnetic hcp Co (space group P6_3/mmc), α-Mn (space group I-43m, taken as ferrimagnetic, unlike the real metal) and O₂ molecules.", "Magnetism: antiferromagnetic, with no net moment. Spins are parallel out to 2.90 Å, and opposed in all of the Mn–Ni pairs at 2.92 Å. The spins form alternating (100) layers, 2.4 Å apart. The moments within atomic spheres, whose radii are about 0.4 of each atom's shortest bond and so grow with it, are Ni ±1.51, Mn ±2.50, O1 ±0.06, O2 ±0.06, O3 ±0.08 μB.", "This is the lowest state found from 18 collinear starts. On the structure relaxed from parallel spins, rougher runs with fewer k-points give the states these energies in meV per Ni or Mn atom, by the share of pairs that are opposed: 2/3 of Mn–Ni at 2.91 Å, half at 5.12 Å and all of Ni–Ni at 5.13 Å, −8.0; 2/3 of Mn–Ni at 2.91 Å, half at 5.12 Å and none of Ni–Ni at 5.13 Å, −7.9; this order (2/3 of Mn–Ni at 2.91 Å, all at 5.12 Å and none of Ni–Ni at 5.13 Å), −7.9; all of Mn–Ni at 2.91 Å, none at 5.12 Å and all of Ni–Ni at 5.13 Å, −6.7; Mn opposed to Ni (all of Mn–Ni at 2.91 Å, all at 5.12 Å and none of Ni–Ni at 5.13 Å), −6.1; parallel, 0. With each relaxed and with the full k-points, this state lies 10.0 meV per Ni or Mn atom below parallel spins. The order that is lowest in the list has no final run to set against this one, so the pattern of the opposed spins is in doubt. The list leaves out further states, from −7.7 up.", "Band gap (RPBE): 1.00 eV, direct. That is in the zone of the magnetic cell, which is twice as large as the crystal's primitive cell and folds its bands."], "on_the_method": {"caveats": ["The order that is lowest in the list has no final run to set against this one, so the pattern of the opposed spins is in doubt."]}}, "run_times": {"this_calculation": ["RPBE single point, 21 runs: from 7 s (12 atoms, 96 k-points, spin-polarised, light settings) to 54 s (12 atoms, 180 k-points, spin-polarised, light settings) on 4 vCPUs, summing to 7.7 min.", "RPBE single point, 7 runs (spin-polarised): from 9 s to 26 s (both of those: 24 atoms, 72 k-points, light settings) on 16 vCPUs (AMD EPYC), summing to 1.8 min.", "RPBE relaxation, 4 runs (spin-polarised): from 7 s (12 atoms, 192 k-points, 2 steps) to 31 s (24 atoms, 96 k-points, 6 steps) on 16 vCPUs (AMD EPYC), summing to 58 s.", "RPBE single point with band energies, 2 runs (24 atoms, 180 k-points, spin-polarised): 26 s (bands at 44 k-points) and 55 s (bands at 200 k-points) on 16 vCPUs (AMD EPYC).", "Together these used 96 vCPU-minutes."]}}